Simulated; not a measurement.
{"formula": "TaNbC2", "space_group": "R-3m", "property": "surface energy and work function", "of": {"face": "(0 0 0 1)", "termination": "half a plane of Nb, with C at 1.32 Å beneath it as cut"}, "method": {"name": "r²SCAN on a slab", "program": "dft", "known_error": "In our r²SCAN tests, work functions were 0.2 eV too low on average and up to 0.7 (37 faces of 16 crystals), and five elements' mean surface energies within 21% of measurement; compounds' are untested."}, "notes": ["The surface stress is rough: in our test on one face of a metal, it went from 0.8 to 1.9 N/m with the mesh and the thickness.", "The cut leaves half of one plane on each side, and a face that ends in a whole plane can have very different values.", "The cut breaks 34.6 Nb–C (2.25 Å), 34.6 Ta–Nb (3.16 Å) and 23.1 Nb–Nb (3.16 Å) bonds per nm², for the two new faces together.", "The slab is bare and stoichiometric. A learned potential (PET-OMat) chose its cut and starting positions, from which r²SCAN relaxed it. A reconstruction may have been missed, and no other thickness was tried.", "The values leave out spin–orbit coupling."], "structure": {"cell": {"a": 3.162, "c": 15.501}, "sites": [["Ta", "3a", 0, 0, 0], ["Nb", "3b", 0, 0, 0.5], ["C", "6c", 0, 0, 0.2516]], "relaxed_in": "r²SCAN", "starting_structure": "a calculated one from the Materials Project", "slab": {"atoms": 24, "thickness_A": 15.5, "surface_cell": {"a": 3.16, "b": 5.48, "gamma": 90.0}}}, "values": {"surface_energy_J_per_m2": 3.45, "work_function_eV": 3.33, "tensile_surface_stress_averaged_over_directions_N_per_m": 0.4, "outer_atoms_move_out_from_slab_middle_A": {"Nb": -0.3}}, "ground_state": {"method": "r²SCAN", "program": "dft", "energy_above_hull_meV_per_atom": 18, "magnetic_order": "none"}, "notes_on_the_results": {"notes": ["The remaining notes are on the crystal's structure and ground state.", "The crystal lies 18 meV per atom above another structure of this formula, one from our own calculations in space group P6_3/mmc."]}, "run_times": {"this_property": ["The learned potential PET-OMat, first guess at the structure, which DFT may not use (4 atoms): 8 s on 4 vCPUs (Intel Xeon).", "The learned potential PET-OMat, screening and relaxations of candidate slabs, 3 runs (at most 112 atoms): from 24 s (1 face) to 59 s (13 faces) on 16 vCPUs, summing to 1.9 min.", "r²SCAN relaxation in a fixed cell (28 atoms, 72 k-points, cell with vacuum, 7 steps): 22 s on 16 vCPUs (AMD EPYC).", "r²SCAN single point (28 atoms, 162 k-points, cell with vacuum): 3 s on one H100 GPU.", "r²SCAN single point (4 atoms, 4,698 k-points): 22 s on 4 vCPUs (AMD EPYC 9R45).", "r²SCAN relaxation in a fixed cell, 3 runs (cell with vacuum, 6 steps): from 23 s (24 atoms, 84 k-points) to 67 s (48 atoms, 42 k-points) on 16 vCPUs (AMD EPYC), summing to 2.4 min.", "r²SCAN single point, 5 runs: from 20 s (8 atoms, 2,250 k-points) to 80 s (48 atoms, 90 k-points, cell with vacuum) on 16 vCPUs (AMD EPYC), summing to 3.4 min.", "r²SCAN single point (4 atoms, 4,500 k-points): 46 s on 4 vCPUs (AMD EPYC).", "Together these used 2.2 vCPU-hours and 3 s of an H100.", "These runs were for 4 cuts of its faces together."]}}